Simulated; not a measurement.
{"formula": "HfGa3", "space_group": "Pm-3m", "property": "electric field gradients and quadrupole couplings", "method": {"name": "r²SCAN", "program": "dft", "known_error": "In our tests on 74 crystals, 83 quadrupole couplings of various elements lay typically 10% from the measured ones, and within 25% four times in five, though small ones can be far off."}, "notes": ["The gradients are for atoms at rest. Vzz is the tensor's principal value of largest size. A coupling is the size of eQVzz/h, for the isotope's tabulated quadrupole moment Q (Stone, IAEA, INDC(NDS)-0833, 2021).", "Spin–orbit coupling is left out, which can move the gradients at and beside Hf. In our tests it moved some heavy elements' by next to nothing, and Bi's in Bi₂Se₃ by over half."], "values": {"sites": {"Hf": {"Vzz_1e21_V_per_m2": 0.0}, "Ga": {"Vzz_1e21_V_per_m2": 7.85, "asymmetry": 0.0, "Vzz_axis": "along ⟨100⟩", "isotope": "69Ga", "quadrupole_coupling_size_MHz": 32.5, "highest_NQR_line_MHz": 16.2}}}, "structure": {"cell": {"a": 4.065}, "sites": [["Hf", "1a", 0, 0, 0], ["Ga", "3c", 0, 0.5, 0.5]], "relaxed_in": "r²SCAN", "starting_structure": "a calculated one from the Alexandria database"}, "ground_state": {"method": "r²SCAN", "program": "dft", "energy_above_hull_meV_per_atom": 43, "magnetic_order": "none"}, "notes_on_the_results": {"notes": ["Among the atoms of Ga, Vzz lies along 3 different directions.", "By Löwdin's projections, Ga's p orbital along the axis of Vzz holds 0.58 electrons, and the two across it 0.75 each on average. These counts move charge from anions to cations, so they compare only between sites with like neighbours, and to about 0.03 electron. In our tests an imbalance of under 0.2 electron followed the gradient poorly.", "The remaining notes are on the crystal's structure and ground state.", "The crystal lies 43 meV per atom above another structure of this formula, a measured one (COD 1522705) in space group I4/mmm."]}, "run_times": {"this_property": ["r²SCAN single point with electric field gradients, 2 runs (4 atoms): 15 s (5,488 k-points) and 40 s (16,384 k-points) on 4 vCPUs (Intel Xeon).", "r²SCAN single point (4 atoms, 3,456 k-points): 19 s on 4 vCPUs (Intel Xeon).", "Together these used 4.9 vCPU-minutes."]}}